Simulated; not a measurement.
{"formula": "Na2YSbTe4", "space_group": "P2/m", "property": "spin–orbit splittings at the band edges", "method": {"name": "r²SCAN with spin–orbit coupling", "program": "dft", "known_error": "In our tests on 11 semiconductors with no atom heavier than tellurium, r²SCAN's split-off energies were typically 5% under the measured ones (in Carrier and Wei, arXiv:cond-mat/0403409), while its gaps are usually too narrow, and its spin splittings have had only one test against measurement (Sakano et al., arXiv:1205.3005)."}, "notes": ["The bands, and so the gap, were made self-consistent with spin–orbit coupling, with no atom moved.", "The crystal has an inversion, which with time reversal keeps every level twofold, so no band's spins are split.", "Coordinates of k are in the reciprocal axes of the conventional cell.", "The remaining notes are on the crystal's structure and ground state.", "The gap in r²SCAN+rVV10 is typically 20 to 30% too narrow, by our tests."], "values": {"r²SCAN_gap_without_the_coupling_eV": 1.23, "r²SCAN_gap_with_the_coupling_eV": 1.14, "valence_top_at": "zone-boundary point k = (0, 0.5, 0)", "conduction_bottom_at": "zone-boundary point k = (0.5, 0, 0)", "valence_spin_splitting_meV": 0, "valence_spin_splitting_coefficient_α_eV_Å": 0, "conduction_spin_splitting_meV": 0, "conduction_spin_splitting_coefficient_α_eV_Å": 0}, "structure": {"cell": {"a": 7.655, "b": 4.392, "c": 7.835, "beta": 108.76}, "sites": [["Na", "1a", 0, 0, 0], ["Na", "1e", 0.5, 0.5, 0], ["Y", "1f", 0, 0.5, 0.5], ["Sb", "1g", 0.5, 0, 0.5], ["Te", "2m", 0.2462, 0, 0.7339], ["Te", "2n", 0.2562, 0.5, 0.2659]], "relaxed_in": "r²SCAN+rVV10", "starting_structure": "a calculated one from the Alexandria database"}, "ground_state": {"method": "r²SCAN+rVV10", "program": "dft", "energy_above_hull_meV_per_atom": 5, "magnetic_order": "none"}, "notes_on_the_results": {"notes": ["Without the coupling, neither edge is a threefold level that lies clear of the other bands, so no split-off energy is given."]}, "run_times": {"this_property": ["r²SCAN single point, 2 runs (8 atoms): 11 s (36 k-points) and 15 s (144 k-points) on 4 vCPUs (Intel Xeon).", "r²SCAN single point with band energies (8 atoms, 36 k-points, bands at 109 k-points): 13 s on 16 vCPUs (Intel Xeon).", "r²SCAN single point with band energies, 2 runs (8 atoms, 36 k-points): 16 s (bands at 10 k-points) and 29 s (bands at 52 k-points) on 4 vCPUs (Intel Xeon).", "r²SCAN+SOC single point with band energies (8 atoms, 36 k-points, with a search for the band edges over many further k-points): 9 s on 16 vCPUs (Intel Xeon).", "Together these used 11 vCPU-minutes."]}}